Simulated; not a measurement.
{"material": "amorphous Hf₀.₅Ti₀.₅O₁.₂₂N₀.₅₂ on Si", "family": "amorphous insulators on silicon, germanium and other cubic channels", "design": {"channel": "Si", "host": "Hf", "guest": "Ti", "share": 0.5, "nitrogen": 0.3}, "what": "one cell of amorphous Hf₀.₅Ti₀.₅O₁.₂₂N₀.₅₂", "formula": "Hf19Ti19N20O46", "method": "Quenched from the melt with the learned potential PET-MAD, which also gave the vibrations, and relaxed with its cell in r²SCAN (our DFT code). The gap with vibrations is from one snapshot, so its difference from the gap at rest is noisy. A gap is at Γ. It passes over one filled level for every 20 anions, and up to as many empty ones that are spread over fewer than ten atoms. The optical permittivity is from r²SCAN in VASP.", "check_against_measurements": {"summary": "This method failed its check, against internal photoemission from one group on 12 channels and photoemission from seven groups on silicon. Between channels, a change in the insulator's conduction edge over the channel's valence edge was 0.68 eV off (root mean square), where 0.5 was allowed and predicting no change gives 0.70. A change of insulator was 0.69 eV off for electrons, against 0.64, and 0.87 for holes, against 0.92. Without silica, both were about twice as far off as predicting no change. Against internal photoemission, the conduction edges of insulators other than silica lay 0.5 eV too low on silicon, on average, and 0.5 eV too high on germanium. Barriers for holes were 0.7 eV too high on average, and Al₂O₃'s and HfO₂'s on silicon 0.9 to 2.3 eV too high. Nine of the alloy channels weren't compared, SiGe among them. The channel's gap, which the barrier for electrons subtracts, is unchecked, as are the density, the permittivity and the bonds.", "properties": {}}, "caveats": ["By our own rule, a cell is partly crystallised if its cations' strongest Bragg peak is over half a perfect crystal's. Glassy ones have 0.15 to 0.4 of it, and some lie between.", "The hybrid's gaps of these glasses can miss those of real films by about 2 eV either way. Silica's is 9.9 eV against a measured 8.9 (Afanas'ev and Stesmans, 2000)."], "quench_ps": 13.8, "partly_crystallised": false, "density_g_cm3": 6.847, "optical_permittivity_zz": 5.863, "gap_ev": {"r2scan": 2.696, "hse06": 3.678, "dielectric_dependent_pbe0": 3.763, "dielectric_dependent_pbe0_with_vibrations": 3.268}, "cations": {"Hf": {"anions_around": 6.316, "median_bond_angstrom": 2.113}, "Ti": {"anions_around": 5.579, "median_bond_angstrom": 1.986}}, "largest_force_left_ev_angstrom": 0.039, "structure_from_learned_potential": {"lattice_angstrom": [[10.875, 0.0, 0.0], [0.0, 10.875, 0.0], [0.0, 0.0, 10.875]], "sites_fractional": [["N", 0.1132, 0.734, 0.9509], ["Hf", 0.3325, 0.4608, 0.2619], ["Hf", 0.8811, 0.5537, 0.6695], ["O", 0.1295, 0.75, 0.3766], ["Hf", 0.3085, 0.9833, 0.2241], ["O", 0.1762, 0.8428, 0.1661], ["O", 0.2554, 0.3545, 0.0931], ["Hf", 0.8736, 0.1884, 0.6534], ["O", 0.0303, 0.4335, 0.9428], ["O", 0.4307, 0.1219, 0.4822], ["Ti", 0.3974, 0.2097, 0.7611], ["O", 0.9444, 0.2054, 0.4793], ["N", 0.285, 0.5357, 0.7925], ["O", 0.8067, 0.9072, 0.8503], ["Ti", 0.1868, 0.0269, 0.7409], ["Hf", 0.0155, 0.8965, 0.2618], ["O", 0.9464, 0.361, 0.7278], ["O", 0.6386, 0.6215, 0.0323], ["Ti", 0.0799, 0.789, 0.5333], ["O", 0.9942, 0.9495, 0.0815], ["O", 0.3197, 0.6069, 0.0126], ["Hf", 0.56, 0.0045, 0.077], ["N", 0.4118, 0.3489, 0.6295], ["O", 0.869, 0.7117, 0.0625], ["N", 0.7376, 0.347, 0.9926], ["O", 0.4648, 0.451, 0.1301], ["O", 0.4684, 0.0807, 0.2253], ["O", 0.1539, 0.4258, 0.3005], ["O", 0.9501, 0.7099, 0.5973], ["O", 0.1724, 0.2322, 0.4283], ["Ti", 0.1979, 0.6837, 0.7771], ["Ti", 0.3117, 0.7105, 0.3976], ["Ti", 0.4362, 0.901, 0.8275], ["O", 0.6785, 0.3022, 0.2489], ["O", 0.0382, 0.1183, 0.6722], ["N", 0.3202, 0.0703, 0.856], ["O", 0.2542, 0.8587, 0.8077], ["Ti", 0.9798, 0.6233, 0.963], ["N", 0.059, 0.5733, 0.1231], ["Hf", 0.7973, 0.9509, 0.4266], ["O", 0.4062, 0.3176, 0.3572], ["O", 0.933, 0.4575, 0.4987], ["N", 0.2313, 0.6855, 0.6039], ["N", 0.5059, 0.9287, 0.6715], ["O", 0.4701, 0.7365, 0.4785], ["Ti", 0.3645, 0.4557, 0.9419], ["Hf", 0.1777, 0.9199, 0.9853], ["O", 0.5145, 0.5636, 0.647], ["Ti", 0.322, 0.2595, 0.5117], ["Ti", 0.3346, 0.5308, 0.6121], ["Hf", 0.1377, 0.4076, 0.7664], ["O", 0.6689, 0.8347, 0.4871], ["Ti", 0.7516, 0.7158, 0.1743], ["Ti", 0.8897, 0.3188, 0.9139], ["N", 0.9622, 0.2263, 0.0444], ["Hf", 0.834, 0.1998, 0.1815], ["O", 0.1457, 0.023, 0.3145], ["O", 0.688, 0.7402, 0.705], ["Ti", 0.6871, 0.9209, 0.7364], ["Ti", 0.588, 0.3762, 0.6445], ["N", 0.7259, 0.5584, 0.2506], ["N", 0.9786, 0.9227, 0.4606], ["N", 0.9297, 0.3489, 0.2764], ["N", 0.4972, 0.7446, 0.8753], ["Ti", 0.1897, 0.674, 0.1112], ["Hf", 0.6358, 0.6077, 0.8399], ["O", 0.0521, 0.5796, 0.7639], ["O", 0.2198, 0.0849, 0.0903], ["Hf", 0.5592, 0.2105, 0.3709], ["O", 0.7736, 0.0252, 0.618], ["O", 0.175, 0.9365, 0.5922], ["Hf", 0.0887, 0.0736, 0.4881], ["Hf", 0.6426, 0.4524, 0.1176], ["Ti", 0.6516, 0.2055, 0.9242], ["Hf", 0.7775, 0.4366, 0.386], ["Hf", 0.5006, 0.9336, 0.4861], ["Hf", 0.0677, 0.3838, 0.1299], ["N", 0.2859, 0.3087, 0.8613], ["N", 0.8199, 0.1758, 0.8354], ["N", 0.6619, 0.3183, 0.4994], ["O", 0.612, 0.8304, 0.1445], ["Hf", 0.8912, 0.0334, 0.9512], ["O", 0.3432, 0.5359, 0.4376], ["N", 0.3842, 0.898, 0.0547], ["Ti", 0.3174, 0.1931, 0.9996], ["N", 0.3357, 0.6577, 0.2362], ["N", 0.7295, 0.09, 0.057], ["O", 0.8776, 0.0546, 0.2816], ["O", 0.1872, 0.4084, 0.5905], ["Hf", 0.4672, 0.726, 0.0601], ["O", 0.5775, 0.2357, 0.7548], ["O", 0.7351, 0.5797, 0.51], ["O", 0.2679, 0.1572, 0.6459], ["O", 0.6373, 0.0454, 0.3948], ["Ti", 0.0387, 0.3522, 0.4121], ["O", 0.0678, 0.01, 0.8658], ["O", 0.5179, 0.4648, 0.8867], ["Ti", 0.6147, 0.6821, 0.5579], ["O", 0.3507, 0.8903, 0.3783], ["O", 0.8363, 0.8168, 0.2887], ["O", 0.5845, 0.9908, 0.8824], ["O", 0.8347, 0.6022, 0.8517], ["O", 0.7134, 0.4647, 0.7229], ["N", 0.4886, 0.1925, 0.9958]]}, "structure_after_r2scan": {"lattice_angstrom": [[10.778, -0.05, -0.009], [-0.05, 10.86, -0.128], [-0.009, -0.128, 11.018]], "sites_fractional": [["N", 0.1158, 0.7339, 0.9517], ["Hf", 0.3329, 0.4572, 0.2658], ["Hf", 0.8751, 0.561, 0.6679], ["O", 0.1355, 0.7482, 0.3771], ["Hf", 0.3083, 0.9856, 0.2245], ["O", 0.1747, 0.8465, 0.1643], ["O", 0.2492, 0.3533, 0.1001], ["Hf", 0.8772, 0.1931, 0.6545], ["O", 0.0263, 0.4355, 0.9445], ["O", 0.4339, 0.1188, 0.4815], ["Ti", 0.3926, 0.2189, 0.769], ["O", 0.9514, 0.2035, 0.4826], ["N", 0.2834, 0.5384, 0.7881], ["O", 0.7881, 0.9102, 0.838], ["Ti", 0.1857, 0.0271, 0.7434], ["Hf", 0.0139, 0.9004, 0.2565], ["O", 0.9391, 0.3642, 0.7301], ["O", 0.6431, 0.6147, 0.0373], ["Ti", 0.0798, 0.7903, 0.5303], ["O", 0.9905, 0.9532, 0.0783], ["O", 0.3228, 0.6061, 0.0075], ["Hf", 0.5698, 0.9881, 0.0944], ["N", 0.4081, 0.3492, 0.6356], ["O", 0.8733, 0.713, 0.0639], ["N", 0.7315, 0.3419, 0.989], ["O", 0.4618, 0.4603, 0.1302], ["O", 0.47, 0.0894, 0.2153], ["O", 0.1527, 0.4278, 0.3025], ["O", 0.9482, 0.713, 0.5948], ["O", 0.178, 0.2332, 0.4292], ["Ti", 0.1988, 0.686, 0.7789], ["Ti", 0.3138, 0.7127, 0.3904], ["Ti", 0.4447, 0.9046, 0.8432], ["O", 0.6781, 0.2977, 0.2476], ["O", 0.043, 0.1243, 0.6771], ["N", 0.3108, 0.076, 0.8602], ["O", 0.264, 0.8593, 0.8126], ["Ti", 0.9822, 0.6213, 0.962], ["N", 0.0626, 0.5769, 0.123], ["Hf", 0.8007, 0.9494, 0.4245], ["O", 0.4108, 0.3173, 0.3603], ["O", 0.9319, 0.4554, 0.5028], ["N", 0.2284, 0.6868, 0.6082], ["N", 0.5255, 0.9312, 0.684], ["O", 0.4792, 0.7415, 0.4702], ["Ti", 0.3684, 0.4498, 0.9412], ["Hf", 0.1744, 0.9235, 0.9852], ["O", 0.5072, 0.5601, 0.632], ["Ti", 0.3263, 0.2554, 0.5163], ["Ti", 0.3232, 0.5331, 0.6094], ["Hf", 0.1288, 0.4127, 0.7656], ["O", 0.6791, 0.8404, 0.516], ["Ti", 0.7576, 0.7059, 0.1763], ["Ti", 0.8846, 0.3162, 0.9161], ["N", 0.9618, 0.2278, 0.0444], ["Hf", 0.837, 0.1948, 0.1804], ["O", 0.1464, 0.0244, 0.3157], ["O", 0.6999, 0.7166, 0.6994], ["Ti", 0.6999, 0.9012, 0.6966], ["Ti", 0.5873, 0.371, 0.6428], ["N", 0.7337, 0.5487, 0.2465], ["N", 0.9832, 0.925, 0.4574], ["N", 0.9317, 0.3436, 0.2809], ["N", 0.5134, 0.7531, 0.8839], ["Ti", 0.1942, 0.6763, 0.1081], ["Hf", 0.6437, 0.6086, 0.8467], ["O", 0.0467, 0.5854, 0.7652], ["O", 0.2227, 0.0834, 0.0919], ["Hf", 0.56, 0.2051, 0.3685], ["O", 0.7841, 0.0303, 0.6065], ["O", 0.1757, 0.9345, 0.595], ["Hf", 0.0948, 0.0748, 0.4924], ["Hf", 0.6409, 0.4431, 0.1179], ["Ti", 0.6408, 0.1945, 0.919], ["Hf", 0.7798, 0.4307, 0.3842], ["Hf", 0.5027, 0.9336, 0.4936], ["Hf", 0.0643, 0.387, 0.133], ["N", 0.2662, 0.3147, 0.8596], ["N", 0.8165, 0.1729, 0.834], ["N", 0.6636, 0.3114, 0.4982], ["O", 0.6166, 0.8205, 0.1561], ["Hf", 0.8839, 0.027, 0.9434], ["O", 0.3408, 0.5422, 0.4343], ["N", 0.3883, 0.8906, 0.0612], ["Ti", 0.305, 0.2044, 0.9978], ["N", 0.3358, 0.6575, 0.2334], ["N", 0.7288, 0.0882, 0.0571], ["O", 0.8768, 0.0515, 0.2807], ["O", 0.1812, 0.4108, 0.5898], ["Hf", 0.4709, 0.7171, 0.0638], ["O", 0.5757, 0.2329, 0.7514], ["O", 0.7337, 0.576, 0.4999], ["O", 0.2732, 0.1511, 0.6448], ["O", 0.6311, 0.0314, 0.3873], ["Ti", 0.0425, 0.3528, 0.4165], ["O", 0.0604, 0.9986, 0.8606], ["O", 0.5153, 0.4748, 0.8765], ["Ti", 0.6108, 0.6703, 0.5554], ["O", 0.3571, 0.8945, 0.3758], ["O", 0.8381, 0.8108, 0.2929], ["O", 0.5559, 0.024, 0.9141], ["O", 0.8355, 0.5996, 0.8559], ["O", 0.7085, 0.4681, 0.7175], ["N", 0.4685, 0.2473, 0.9716]]}, "run_times": ["r²SCAN and HSE06 on the channel's crystal in our DFT code (8 atoms): 26 s on 16 vCPUs (Intel Xeon).", "melt, quench and vibrations of the glass with PET-MAD, 6 runs (104 atoms): 1,940 to 2,462 s each on 4 vCPUs (AMD EPYC).", "r²SCAN relaxation of the glass in our DFT code, 6 runs (104 atoms): 212 to 543 s each on 16 vCPUs (AMD EPYC, Intel Xeon).", "levels of the glass in our DFT code, once with HSE06 and twice with dielectric-dependent PBE0, 6 runs (104 atoms): 396 to 839 s each on 16 vCPUs (AMD EPYC, Intel Xeon).", "melt and quench of the insulator on the channel with PET-MAD, 10 runs (217 atoms): 717 to 1,630 s each on 16 vCPUs (AMD EPYC, Intel Xeon).", "r²SCAN relaxation of the stack in our DFT code, 10 runs (217 atoms): 202 to 380 s each on 16 vCPUs (Intel Xeon)."]}